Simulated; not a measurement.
{"formula": "Mg2In5Ga2", "space_group": "P-1", "property": "plasma frequency and Fermi velocity", "method": {"name": "r²SCAN", "program": "The DFT code and BoltzTraP2 26.3.1", "known_error": "In our tests on 28 metals, its plasma frequencies missed the measured ones by 13% in the median and were mostly too high, most of all in the magnets Fe and FeSn, at 1.7 and 2.6 times the measured."}, "notes": ["BoltzTraP2 interpolated the bands from 12877 irreducible k-points. The sums over the Fermi surface are at 300 K, without spin–orbit coupling. The plasma frequency is Drude's, unscreened. All electrons are taken to have one mean free path λ, which isn't calculated. Correlations that make electrons heavier are left out."], "caution": "The crystal's structure or ground state is in some doubt; see the notes after the results.", "values": {"plasma_frequency_eV": 6.84, "rms_fermi_velocity_1e5_m_per_s": 10.3, "resistivity_times_mean_free_path_1e-16_ohm_m2": 11.5, "lowest_plasma_frequency_eV": 6.11, "highest_plasma_frequency_eV": 7.41, "resistivity_times_mean_free_path_along_best_axis_1e-16_ohm_m2": 10.1, "resistivity_times_mean_free_path_along_worst_axis_1e-16_ohm_m2": 13.8}, "structure": {"cell": {"a": 5.265, "b": 6.369, "c": 7.125, "alpha": 73.23, "beta": 78.2, "gamma": 70.27}, "sites": [["Mg", "2i", 0.2172, 0.2788, 0.6182], ["In", "1a", 0, 0, 0], ["In", "2i", 0.2051, 0.7849, 0.6081], ["In", "2i", 0.3455, 0.2306, 0.1389], ["Ga", "2i", 0.364, 0.6317, 0.2438]], "relaxed_in": "r²SCAN", "starting_structure": "a calculated one from the Alexandria database"}, "ground_state": {"method": "r²SCAN", "program": "dft", "energy_above_hull_meV_per_atom": 83, "magnetic_order": "none"}, "notes_on_the_results": {"notes": ["The plasma frequency is 7.41 eV at 21° from c, 6.95 at 16° from the normal to the ac plane and 6.11 at 11° from a, with a root mean square of 6.84. On their own k-mesh, these sums have 0.40 states per eV and atom at the Fermi level.", "The resistivity times λ is 10.1 × 10⁻¹⁶ Ω m² at 14° from [1−1−1], 11.3 at 23° from the normal to the ac plane and 13.8 at 11° from a, with a harmonic mean of 11.5.", "The remaining notes are on the crystal's structure and ground state.", "The crystal's relaxation moved far from the starting structure."]}, "run_times": {"this_property": ["r²SCAN single point with band energies, 14 runs (9 atoms, 240 k-points): from 7 s (bands at 190 k-points) to 92 s (bands at 2,576 k-points) on 16 vCPUs, summing to 9.7 min.", "BoltzTraP2, band interpolation and Boltzmann transport, 3 runs (9 atoms, 7 bands): from 28 s (522 irreducible k-points) to 35 s (1,516 irreducible k-points) on 4 vCPUs (Intel Xeon), summing to 94 s.", "BoltzTraP2, band interpolation and Boltzmann transport, 2 runs (9 atoms, 7 bands): 74 s (4,422 irreducible k-points) and 8.1 min (12,877 irreducible k-points) on 32 vCPUs.", "Together these used 7.6 vCPU-hours."]}}